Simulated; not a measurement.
{"formula": "CaY3Ru", "space_group": "C2/m", "property": "Bader charges", "method": {"name": "r²SCAN, with Bader's analysis of the density", "program": "our DFT code", "known_error": "In our tests on over 100 crystals, our DFT code's and VASP's mean charges of an element differed by 0.01 e in the median, and by about 0.3 e at most, in perchlorates, where our DFT code's match a calculation with all the electrons."}, "notes": ["Sites are numbered by element in the order of the structure's list, and are given only where an element's atoms differ by 0.05 e or more.", "A Bader charge is not an oxidation state: in a salt it's usually smaller, and in an alloy it also counts how the atoms share the space.", "Our own script averages the atoms' charges, and gives any maximum of the density on a bond between two like atoms of a non-metal or metalloid to those atoms.", "Electrons between the atoms, as in an electride, count as an atom's unless the density has a maximum there."], "caution": "The crystal's structure or ground state is in some doubt; see the notes after the results.", "values": {"mean_charges_e": {"Ca": 0.97, "Y": 0.71, "Ru": -3.09}, "charges_of_unlike_sites_e": {"Y1": 0.89, "Y2": 1.01, "Y3": 0.22}, "mean_basin_volumes_Å3": {"Ca": 22.6, "Y": 29.4, "Ru": 41.1}}, "structure": {"cell": {"a": 18.846, "b": 3.895, "c": 8.359, "beta": 98.21}, "sites": [["Ca", "4i", 0.0118, 0, 0.2087], ["Y", "4i", 0.2108, 0, 0.3361], ["Y", "4i", 0.3322, 0, 0.0308], ["Y", "4i", 0.4005, 0, 0.4348], ["Ru", "4i", 0.1932, 0, 0.7263]], "relaxed_in": "r²SCAN", "starting_structure": "a calculated one from the Alexandria database"}, "ground_state": {"method": "r²SCAN", "program": "our DFT code", "energy_above_hull_meV_per_atom": 78, "magnetic_order": "ferromagnetic", "kind_of_order_is_decided_in_this_method": false}, "notes_on_the_results": {"notes": ["The remaining notes are on the crystal's structure and ground state.", "DFT often gives a metal weak moments that the real one lacks, so this one's may not be real."]}, "run_times": {"this_property": ["Our DFT code, r²SCAN single point with Bader charges (10 atoms, 360 k-points, spin-polarised): 2.0 min on 16 vCPUs (Intel Xeon)."]}}